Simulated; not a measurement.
{"formula": "CaSc2O4", "space_group": "Pnma", "property": "Raman spectrum", "method": {"name": "harmonic modes at Γ, from force constants, Born charges and Raman tensors by perturbation theory in r²SCAN, with Placzek's formula for a powder's areas at 532 nm and 300 K, off resonance", "program": "The DFT code, with our own scripts for the modes, their symmetries and their areas", "known_error": "In our tests on 40 insulators, half of 110 measured Raman lines were met within 1.4%, and nine in ten within 7%; the line of largest area was the one that is measured strongest in 8 of 10 crystals (whose spectra we took from memory), and no efficiency was set against a measured one."}, "notes": ["Strongest means of largest area. Widths aren't calculated, and a narrow line may stand taller.", "Only a few kinds of bond are examined in naming a mode's motion, so it may also stretch others.", "The remaining notes are on the crystal's structure and ground state.", "The gap in r²SCAN is typically 20 to 30% too narrow, by our tests."], "caution": "Some of these results are doubtful; see the notes after them.", "values": {"lines_allowed_by_symmetry": 42, "strongest_line_cm-1": 545, "strongest_line_percent_of_area": 13, "strongest_line_efficiency_1e-9_per_cm_per_sr": 42, "total_efficiency_1e-9_per_cm_per_sr": 320, "lines": [{"frequency_cm-1": 117, "symmetry": "Ag", "area_percent_of_strongest": 47, "kinetic_energy_and_motion": "Sc 53%, O 33%"}, {"frequency_cm-1": 131, "symmetry": "B1g", "area_percent_of_strongest": 3, "kinetic_energy_and_motion": "Ca 72%, Sc 19%"}, {"frequency_cm-1": 144, "symmetry": "B3g", "area_percent_of_strongest": 3, "kinetic_energy_and_motion": "Ca 93%"}, {"frequency_cm-1": 151, "symmetry": "B1g", "area_percent_of_strongest": 18, "kinetic_energy_and_motion": "Sc 77%"}, {"frequency_cm-1": 162, "symmetry": "B3g", "area_percent_of_strongest": 3, "kinetic_energy_and_motion": "Sc 87%"}, {"frequency_cm-1": 169, "symmetry": "B2g", "area_percent_of_strongest": 3, "kinetic_energy_and_motion": "Sc 49%, Ca 44%"}, {"frequency_cm-1": 174, "symmetry": "Ag", "area_percent_of_strongest": 8, "kinetic_energy_and_motion": "Ca 76%, O 15%"}, {"frequency_cm-1": 184, "symmetry": "B3g", "area_percent_of_strongest": 13, "kinetic_energy_and_motion": "Sc 88%"}, {"frequency_cm-1": 188, "symmetry": "B2g", "area_percent_of_strongest": 5, "kinetic_energy_and_motion": "O 76%, Sc 19%"}, {"frequency_cm-1": 193, "symmetry": "Ag", "area_percent_of_strongest": 1, "kinetic_energy_and_motion": "Ca 63%, O 22%"}, {"frequency_cm-1": 196, "symmetry": "B1g", "area_percent_of_strongest": "<1", "kinetic_energy_and_motion": "Sc 81%"}, {"frequency_cm-1": 207, "symmetry": "B2g", "area_percent_of_strongest": 2, "kinetic_energy_and_motion": "Ca 62%, Sc 29%"}, {"frequency_cm-1": 241, "symmetry": "Ag", "area_percent_of_strongest": 15, "kinetic_energy_and_motion": "Sc 57%, O 38%"}, {"frequency_cm-1": 266, "symmetry": "B2g", "area_percent_of_strongest": 3, "kinetic_energy_and_motion": "Sc 46%, O 41%"}, {"frequency_cm-1": 277, "symmetry": "Ag", "area_percent_of_strongest": 77, "kinetic_energy_and_motion": "O 77%"}, {"frequency_cm-1": 294, "symmetry": "B2g", "area_percent_of_strongest": 12, "kinetic_energy_and_motion": "Sc 41%, Ca 39%, O 21%"}, {"frequency_cm-1": 305, "symmetry": "Ag", "area_percent_of_strongest": 14, "kinetic_energy_and_motion": "Sc 87%"}, {"frequency_cm-1": 308, "symmetry": "B2g", "area_percent_of_strongest": "<1", "kinetic_energy_and_motion": "O 41%, Sc 35%, Ca 24%"}, {"frequency_cm-1": 322, "symmetry": "B1g", "area_percent_of_strongest": 77, "kinetic_energy_and_motion": "O 86%; stretches Sc–O"}, {"frequency_cm-1": 327, "symmetry": "B3g", "area_percent_of_strongest": 9, "kinetic_energy_and_motion": "O 91%; stretches Sc–O"}, {"frequency_cm-1": 360, "symmetry": "B2g", "area_percent_of_strongest": 8, "kinetic_energy_and_motion": "Sc 54%, O 45%"}, {"frequency_cm-1": 364, "symmetry": "B3g", "area_percent_of_strongest": "<1", "kinetic_energy_and_motion": "O 97%; stretches Sc–O"}, {"frequency_cm-1": 366, "symmetry": "B1g", "area_percent_of_strongest": "<1", "kinetic_energy_and_motion": "O 98%; stretches Sc–O"}, {"frequency_cm-1": 368, "symmetry": "Ag", "area_percent_of_strongest": 10, "kinetic_energy_and_motion": "O 60%, Sc 27%"}, {"frequency_cm-1": 378, "symmetry": "Ag", "area_percent_of_strongest": 37, "kinetic_energy_and_motion": "O 67%, Sc 32%; stretches Sc–O"}, {"frequency_cm-1": 380, "symmetry": "B2g", "area_percent_of_strongest": 6, "kinetic_energy_and_motion": "O 87%; stretches Sc–O"}, {"frequency_cm-1": 388, "symmetry": "B3g", "area_percent_of_strongest": 41, "kinetic_energy_and_motion": "O 98%; stretches Sc–O"}, {"frequency_cm-1": 390, "symmetry": "B1g", "area_percent_of_strongest": 21, "kinetic_energy_and_motion": "O 99%; stretches Sc–O"}, {"frequency_cm-1": 404, "symmetry": "B2g", "area_percent_of_strongest": 2, "kinetic_energy_and_motion": "O 57%, Sc 43%; stretches Sc–O"}, {"frequency_cm-1": 427, "symmetry": "Ag", "area_percent_of_strongest": 78, "kinetic_energy_and_motion": "O 69%, Sc 28%; stretches Sc–O"}, {"frequency_cm-1": 443, "symmetry": "B3g", "area_percent_of_strongest": 64, "kinetic_energy_and_motion": "O 91%; stretches Sc–O"}, {"frequency_cm-1": 444, "symmetry": "Ag", "area_percent_of_strongest": 7, "kinetic_energy_and_motion": "O 82%"}, {"frequency_cm-1": 444, "symmetry": "B1g", "area_percent_of_strongest": 8, "kinetic_energy_and_motion": "O 91%; stretches Sc–O"}, {"frequency_cm-1": 470, "symmetry": "Ag", "area_percent_of_strongest": 48, "kinetic_energy_and_motion": "O 64%, Sc 33%; stretches Sc–O"}, {"frequency_cm-1": 471, "symmetry": "B2g", "area_percent_of_strongest": "<1", "kinetic_energy_and_motion": "O 75%, Sc 25%"}, {"frequency_cm-1": 496, "symmetry": "B2g", "area_percent_of_strongest": 16, "kinetic_energy_and_motion": "O 95%"}, {"frequency_cm-1": 503, "symmetry": "Ag", "area_percent_of_strongest": 10, "kinetic_energy_and_motion": "O 72%, Sc 24%; stretches Sc–O"}, {"frequency_cm-1": 545, "symmetry": "Ag", "area_percent_of_strongest": 100, "kinetic_energy_and_motion": "O 98%"}, {"frequency_cm-1": 571, "symmetry": "B2g", "area_percent_of_strongest": 2, "kinetic_energy_and_motion": "O 77%, Sc 22%; stretches Sc–O"}, {"frequency_cm-1": 621, "symmetry": "B2g", "area_percent_of_strongest": "<1", "kinetic_energy_and_motion": "O 84%; stretches Sc–O"}, {"frequency_cm-1": 671, "symmetry": "Ag", "area_percent_of_strongest": 7, "kinetic_energy_and_motion": "O 90%; stretches Sc–O"}, {"frequency_cm-1": 692, "symmetry": "B2g", "area_percent_of_strongest": 1, "kinetic_energy_and_motion": "O 84%; stretches Sc–O"}], "optical_modes_by_where_symmetry_allows_them": {"Raman": "14Ag + 7B1g + 14B2g + 7B3g", "infrared": "13B1u + 6B2u + 13B3u", "neither Raman nor infrared": "7Au"}, "mean_electronic_permittivity": 4.21}, "structure": {"cell": {"a": 9.44, "b": 3.138, "c": 11.095}, "sites": [["Ca", "4c", 0.2443, 0.25, 0.1527], ["Sc", "4c", 0.0701, 0.25, 0.3876], ["Sc", "4c", 0.0802, 0.25, 0.893], ["O", "4c", 0.08, 0.25, 0.5756], ["O", "4c", 0.2923, 0.25, 0.8281], ["O", "4c", 0.3765, 0.25, 0.524], ["O", "4c", 0.4781, 0.25, 0.284]], "relaxed_in": "r²SCAN", "starting_structure": "a measured one from the Crystallography Open Database"}, "ground_state": {"method": "r²SCAN", "program": "dft", "energy_above_hull_meV_per_atom": 0, "magnetic_order": "none"}, "notes_on_the_results": {"notes": ["The line at 427 cm⁻¹ is 78% as strong as the strongest, so the calculation's error could make them change places.", "In the vibration at 545 cm⁻¹, with the largest move of an atom taken as 0.1 Å, the first-order changes of length include −0.03 to +0.07 Å for Sc–O (2.06 to 2.18 Å long, and changing most at 2.09) and −0.08 to +0.01 Å for Ca–O (2.41 to 2.64 Å long, and changing most at 2.44).", "A separate calculation of its harmonic spectrum, by frozen waves, found no imaginary mode at its own wavevectors."]}, "run_times": {"this_property": ["r²SCAN DFPT Γ-point phonons, permittivity and Born charges with their ground state (28 atoms, 32 k-points, further k-points of its own for the field's response): 94 s on 16 vCPUs (Intel Xeon).", "r²SCAN DFPT Raman tensors and χ⁽²⁾ with their ground state (28 atoms, 20 k-points, 42-point k-mesh for the density and further k-points of its own for the field's response): 2.4 min on 16 vCPUs (AMD EPYC).", "Together these used 63 vCPU-minutes."]}}